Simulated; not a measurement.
{"formula": "LaSc2Zr", "space_group": "R3m", "property": "orbital make-up of the electronic states", "method": {"name": "r²SCAN, with Löwdin's projections of the states", "program": "our DFT code", "known_error": "In our tests on 61 crystals, our DFT code and VASP agreed within 0.05 eV on a centre and 1 point on a share nine times in ten, but another choice of orbitals often changes a share by 10 to 60% of itself, and typically moves a centre by 0.1 eV, or by 0.3 for an early metal's d and 0.7 for a metal's p."}, "notes": ["Our DFT code projects the states on free atoms' orbitals, made orthogonal by Löwdin's method, and our own script averages over energy, so counts and shares are approximate.", "A shell's centre is the mean energy of the middle 80% of its filled states, over all its element's atoms, and its marks are the means around their 10% and 90% points. Its count includes its share of the bonds, so a formally empty shell has one too.", "Energies are from the Fermi level, and states are counted down to −12 eV, or −17 for La 5d, Sc 3d and Zr 4d. A shell may have gaps between its marks, so its centre is a mean and needn't be a level. Weight in a distant band can pull a mark far out, and the centre too.", "Densities of states are of both spins, and are converged to about 5%, except beside narrow peaks and in dips. Those at the Fermi level are averaged over about 0.1 eV, so beside a steep edge they take in its tail.", "The rest of the states lies in shells that aren't named, such as most elements' outer s, or in no orbital, as between the atoms. Most metals' empty p shells aren't projected on, so their neighbours' counts and shares take in part of that weight.", "The d shells of La and Sc are wide enough to take in part of the neighbours' states, so their weight in the filled states and at the Fermi level can be too high.", "The f shell of La is empty in the free atom, so its count is mixed in from other states, and its weight in the filled states and at the Fermi level depends much on the projection."], "caution": "The crystal's structure or ground state is in some doubt; see the notes after the results.", "structure": {"cell": {"a": 3.377, "c": 32.599}, "sites": [["La", "3a", 0, 0, 0], ["Sc", "3a", 0, 0, 0.4224], ["Sc", "3a", 0, 0, 0.5754], ["Zr", "3a", 0, 0, 0.1654]], "relaxed_in": "r²SCAN", "starting_structure": "a calculated one from the Alexandria database"}, "values": {"filled_shells": {"La 5d": {"electrons_per_atom": 2.7, "centre_eV": -1.12, "lower_mark_eV": -2.4, "upper_mark_eV": -0.2}, "La 4f": {"electrons_per_atom": 0.1, "centre_eV": -0.58, "lower_mark_eV": -1.5, "upper_mark_eV": -0.1}, "Sc 3d": {"electrons_per_atom": 1.7, "centre_eV": -0.89, "lower_mark_eV": -2.0, "upper_mark_eV": -0.2}, "Zr 4d": {"electrons_per_atom": 3.1, "centre_eV": -1.15, "lower_mark_eV": -2.3, "upper_mark_eV": -0.3}}, "states_at_the_fermi_level_per_eV_per_atom": 1.07, "mean_states_per_eV_per_atom_in_ranges_from_the_fermi_level": {"−1.5 to 0 eV": 1.33, "−0.3 to 0 eV": 1.29, "0 to 0.3 eV": 1.1, "0 to 1.5 eV": 1.54}, "shares_at_the_fermi_level_percent": {"Sc 3d": 38, "Zr 4d": 25, "La 5d": 24, "La 4f": 3, "the rest": 10}, "states_at_the_fermi_level_per_eV_per_atom_of_its_element": {"La 5d": 1.05, "La 4f": 0.14, "Sc 3d": 0.81, "Zr 4d": 1.07}}, "ground_state": {"method": "r²SCAN", "program": "our DFT code", "energy_above_hull_meV_per_atom": 88, "magnetic_order": "ferrimagnetic", "kind_of_order_is_decided_in_this_method": false}, "notes_on_the_results": {"notes": ["Within 1.5 eV of the Fermi level the density of states, per eV and atom and averaged over about 0.1 eV, is highest (2.13) at the upper end of that range. Within 1.5 eV of the Fermi level it is lowest (1.04) at the lower end of that range.", "The remaining notes are on the crystal's structure and ground state.", "The magnetic order is undecided, since the lowest states are too close to rank with confidence. DFT often gives a metal weak moments that the real one lacks, so this one's may not be real."]}, "run_times": {"this_property": ["Our DFT code, r²SCAN single point with density of states, 2 runs (4 atoms, 12×12×12 k-mesh, 22×22×22 k-mesh for the density of states, spin-polarised): 2.9 to 4.0 min each on 16 vCPUs (Intel Xeon)."]}}